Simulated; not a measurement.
{"formula": "SrPdAuGe2", "space_group": "I-4m2", "property": "Bader charges", "method": {"name": "r²SCAN, with Bader's analysis of the density", "program": "our DFT code", "known_error": "In our tests on over 100 crystals, our DFT code's and VASP's mean charges of an element differed by 0.01 e in the median, and by about 0.3 e at most, in perchlorates, where our DFT code's match a calculation with all the electrons."}, "notes": ["A Bader charge is not an oxidation state: in a salt it's usually smaller, and in an alloy it also counts how the atoms share the space.", "Our own script averages the atoms' charges, and gives any maximum of the density on a bond between two like atoms of a non-metal or metalloid to those atoms.", "Electrons between the atoms, as in an electride, count as an atom's unless the density has a maximum there.", "The values leave out spin–orbit coupling."], "structure": {"cell": {"a": 4.476, "c": 10.273}, "sites": [["Sr", "2a", 0, 0, 0], ["Pd", "2c", 0, 0.5, 0.25], ["Au", "2d", 0, 0.5, 0.75], ["Ge", "4e", 0, 0, 0.3754]], "relaxed_in": "r²SCAN", "starting_structure": "a calculated one from the Alexandria database"}, "values": {"mean_charges_e": {"Sr": 1.43, "Pd": -0.52, "Au": -0.75, "Ge": -0.08}, "mean_basin_volumes_Å3": {"Sr": 18.4, "Pd": 21.0, "Au": 23.9, "Ge": 19.8}}, "ground_state": {"method": "r²SCAN", "program": "our DFT code", "energy_above_hull_meV_per_atom": 11, "magnetic_order": "none"}, "run_times": {"this_property": ["Our DFT code, r²SCAN single point with Bader charges (5 atoms, 864 k-points): 24 s on 4 vCPUs (AMD EPYC)."]}}